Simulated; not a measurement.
{"material": "AlN with Sr on 25% of the cation sites and Zr on 25% of the cation sites, stress-free", "series": ["AlN with 12 X on cation sites and 12 Zr on cation sites, in a cell of 48 formula units, stress-free: the element X changes", "AlN with 12 Sr on cation sites and 12 X on cation sites, in a cell of 48 formula units, stress-free: the element X changes", "AlN with n Sr on cation sites and n Zr on cation sites, in a cell of 48 formula units, stress-free: the number n changes"], "method": "Plane-wave PAW DFT in our DFT code, with static nuclei, in a neutral periodic cell of 48 formula units, Al24Sr12Zr12N48. Structures were searched with the learned potential PET-MAD, which also proposed the steps, and relaxed on r²SCAN+rVV10's forces at the k-point (¼, ¼, ¼). Values in r²SCAN, PBEsol and LDA are each relaxed again in that functional, on its own lattice, and HSE06's are single points on the r²SCAN+rVV10 structures. Energies, gaps and charges are taken on four k-points that include Γ, after a search for lower electronic states, which also tries spin in the main method, and in the others if the gap is narrow. A gap is between the last filled and the first empty level there, a defect's included. The smooth cutoff is centred at 570 eV, or 510 eV in HSE06. The cell's size and c/a are free, and it keeps its hexagonal or cubic shape. The cations are in one fixed quasi-random arrangement. Coordinations are Hoppe's effective ones, with their weighted bond lengths. The layered structure is the wurtzite's own cell, relaxed with each column's mean buckling held at zero, so it needn't be a minimum. Rock salt and zinc blende have a quasi-random arrangement of their own. Two cells' levels are lined up by the mean electrostatic potential at their N atoms. There is no vibrational, surface or interface energy.", "known_errors": ["The checks against measurements give mean differences, for r²SCAN+rVV10 unless another method is named. Our marks were set beforehand. A value's is in brackets, and changes between compositions or stresses have to be within 50% of their size, with 80% going the right way.", "The lattice constant a, against AlScN and GaScN films: 0.8% off on 13 values (mark 1%); the changes are 31% off; 9 of 9 go the right way. This met our marks.", "The ratio c/a, against AlScN, AlBN, GaScN and ZnMgO films: 0.9% off on 20 values (mark 1.5%); the changes are 33% off; 12 of 12 go the right way. This met our marks.", "The HSE06 gap, against AlScN, AlBN, AlYN and ZnMgO films: 12% off on 13 values (mark 10%); the changes are 39% off; 7 of 8 go the right way. This missed our marks.", "The dopant's share past which rock salt is lower than wurtzite, against where it first appears in films: 33% off on 4 values (mark 25%). This missed our marks. It's 49% against 35 to 40% in AlScN, 37% against 58% in ZnMgO, and 19% against 30% in AlCrN.", "Other dopants weren't checked, nor the effects of vacancies or strain.", "VASP's r²SCAN+rVV10 differs by 1% on 7 energies (of 339 meV per formula unit on average).", "In undoped crystals, on 33 energies (of 350 meV per formula unit on average), the differences from the RPA are 3% for r²SCAN+rVV10, 5% for r²SCAN, 9% for PBEsol, 6% for LDA and 4% for HSE06.", "A doped cell's stress-free phases are searched twice, the second time harder. So a lower form may remain.", "Another quasi-random arrangement of the dopants changed 36 energies between phases by 5% on average, and 27 meV per formula unit at most."], "changes": {"from": "AlN, stress-free", "the wurtzite phase's gap, in eV": {"r²SCAN+rVV10": -3.27, "r²SCAN": -3.25, "PBEsol": -2.8, "LDA": -3.16, "HSE06": -3.32, "methods_agree_on_the_sign": "yes"}, "the wurtzite phase's last filled and first empty levels, in eV": {"HSE06": [1.22, -2.1]}}, "phases": {"wurtzite": {"search": "PET-MAD relaxed 51 starts, of which 51 kept this phase, and r²SCAN+rVV10 refined 4.", "r²SCAN+rVV10": {"a_A": 3.469, "c_A": 5.248, "c_over_a": 1.513, "mean_u": 0.3982, "least_and_most_buckling_of_a_column_A": [0.03, 0.87], "volume_per_cation_site_A3": 27.34, "by_element": {"Al": {"coordination": 3.8, "bond_A": 1.915, "bader_charge_e": 2.47}, "Sr": {"coordination": 4.3, "bond_A": 2.504, "bader_charge_e": 1.43}, "Zr": {"coordination": 3.8, "bond_A": 2.079, "bader_charge_e": 2.23}, "N": {"coordination": 2.9, "bond_A": 1.966, "bader_charge_e": -2.15}}}, "r²SCAN": {"a_A": 3.473, "c_A": 5.276}, "PBEsol": {"a_A": 3.467, "c_A": 5.237}, "LDA": {"a_A": 3.442, "c_A": 5.172}, "gap_eV": {"r²SCAN+rVV10": 1.62, "r²SCAN": 1.65, "PBEsol": 1.31, "LDA": 1.26, "HSE06": 2.31}}, "layered hexagonal (held flat)": {"not_found": "In r²SCAN+rVV10 it distorted past our own limit of 0.40 Å rms. It ended 0.47 Å rms from that lattice's sites. That end lies at +188.5 meV per formula unit from the wurtzite phase."}, "rock salt": {"search": "PET-MAD relaxed 27 starts, of which 0 kept this phase, and r²SCAN+rVV10 refined 2.", "not_found": "In r²SCAN+rVV10 it distorted past our own limit of 0.40 Å rms. It ended 0.50 Å rms from that lattice's sites. That end lies at +153.9 meV per formula unit from the wurtzite phase."}, "zinc blende": {"search": "PET-MAD relaxed 27 starts, of which 0 kept this phase, and r²SCAN+rVV10 refined 2.", "not_found": "In r²SCAN+rVV10 it distorted past our own limit of 0.40 Å rms. It ended 0.44 Å rms from that lattice's sites. That end lies at +148.2 meV per formula unit from the wurtzite phase."}}, "r²SCAN+rVV10_structure_of_the_wurtzite_phase": {"cell_A": [[10.406, 0.0, 0.0], [0.0, 12.016, 0.0], [0.0, 0.0, 10.495]], "fractional_positions": {"Al": "0.0094 0.9988 0.9971; 0.1625 0.2357 0.9959; 0.0057 0.0246 0.4999; 0.1376 0.2654 0.5125; 0.9809 0.1798 0.7494; 0.1341 0.4068 0.7473; 0.9802 0.6483 0.2685; 0.9779 0.4945 0.5167; 0.9913 0.6532 0.7399; 0.3400 0.1847 0.2666; 0.4999 0.4284 0.2727; 0.4750 0.2783 0.4785; 0.5356 0.9182 0.2751; 0.5364 0.9080 0.7556; 0.8110 0.2552 0.9691; 0.6958 0.9910 0.4983; 0.8428 0.2436 0.5105; 0.6665 0.1652 0.7193; 0.8255 0.4135 0.7426; 0.6680 0.4927 0.0018; 0.8437 0.8998 0.2731; 0.6755 0.4930 0.5120; 0.8364 0.7328 0.5116; 0.6851 0.6515 0.7511", "Sr": "0.9651 0.1569 0.2206; 0.1577 0.3894 0.2457; 0.1834 0.9645 0.2381; 0.1509 0.9241 0.7484; 0.3749 0.0107 0.9851; 0.3714 0.0213 0.5069; 0.3290 0.1726 0.7293; 0.5128 0.3962 0.7459; 0.3172 0.4867 0.9847; 0.3174 0.6873 0.7573; 0.7263 0.0159 0.9990; 0.8400 0.7638 0.9897", "Zr": "0.9793 0.4942 0.9809; 0.1486 0.7573 0.0326; 0.1392 0.7587 0.4793; 0.5145 0.2603 0.0243; 0.5212 0.7443 0.0068; 0.3343 0.6689 0.2498; 0.3076 0.4938 0.5089; 0.5174 0.7456 0.5131; 0.6403 0.1415 0.2690; 0.8089 0.4027 0.2472; 0.6763 0.6631 0.2624; 0.8491 0.9176 0.7094", "N": "0.9567 0.9658 0.1622; 0.1904 0.1940 0.1683; 0.9992 0.1808 0.4487; 0.1302 0.4243 0.4717; 0.9779 0.0421 0.6685; 0.1203 0.2632 0.6907; 0.9868 0.1638 0.9437; 0.1187 0.3865 0.9442; 0.9565 0.5057 0.1833; 0.1413 0.7212 0.2336; 0.9717 0.6428 0.4477; 0.1466 0.9294 0.4679; 0.9817 0.4940 0.7051; 0.1178 0.7365 0.6641; 0.0308 0.6545 0.9203; 0.1665 0.9203 0.9915; 0.4295 0.0441 0.2506; 0.4916 0.2742 0.2459; 0.3050 0.2328 0.4415; 0.5109 0.4335 0.4587; 0.3759 0.9651 0.7362; 0.5287 0.2217 0.6274; 0.3410 0.2241 0.9488; 0.5237 0.4162 0.9797; 0.3508 0.5069 0.2393; 0.5151 0.7632 0.2165; 0.3298 0.6744 0.4633; 0.5535 0.9000 0.4524; 0.2925 0.4820 0.7024; 0.5461 0.7476 0.7023; 0.3291 0.6950 0.0157; 0.5635 0.8873 0.9337; 0.6917 0.9762 0.2324; 0.7650 0.2506 0.1503; 0.7197 0.1424 0.4403; 0.8247 0.4065 0.4492; 0.6750 0.0028 0.6844; 0.8250 0.2577 0.6918; 0.6568 0.1921 0.8999; 0.8108 0.4103 0.9304; 0.6540 0.4981 0.1979; 0.8403 0.7428 0.2292; 0.6814 0.6511 0.4568; 0.8501 0.8996 0.4648; 0.6953 0.5070 0.6844; 0.8361 0.7283 0.6954; 0.6624 0.6356 0.9372; 0.9016 0.9272 0.8869"}}, "run_times": ["one phase's search with PET-MAD, and its r²SCAN+rVV10 relaxations in our DFT code, 6 runs (96 atoms): 225 to 547 s each on 8 vCPUs (AMD EPYC, AMD EPYC 9755).", "one route's r²SCAN+rVV10 relaxations and elastic bands in our DFT code, with starts and steps from PET-MAD (96 atoms): 1,513 s on 8 vCPUs (AMD EPYC 9755).", "r²SCAN+rVV10 single points in our DFT code, with a search for lower electronic states and Bader charges (96 atoms): 1,350 s on 8 vCPUs (AMD EPYC 9755).", "the phases, bands and saddle relaxed again in r²SCAN, in our DFT code, with steps from PET-MAD (96 atoms): 222 s on 8 vCPUs (AMD EPYC 9755).", "r²SCAN single points in our DFT code, with a search for lower electronic states (96 atoms): 141 s on 8 vCPUs (AMD EPYC 9755).", "the phases, bands and saddle relaxed again in PBEsol, in our DFT code, with steps from PET-MAD (96 atoms): 858 s on 8 vCPUs (AMD EPYC 9755).", "PBEsol single points in our DFT code, with a search for lower electronic states (96 atoms): 60 s on 8 vCPUs (AMD EPYC 9755).", "the phases, bands and saddle relaxed again in LDA, in our DFT code, with steps from PET-MAD (96 atoms): 721 s on 8 vCPUs (AMD EPYC 9755).", "LDA single points in our DFT code, with a search for lower electronic states (96 atoms): 45 s on 8 vCPUs (AMD EPYC 9755).", "HSE06 single points in our DFT code, with a search for lower electronic states (96 atoms): 42 s on one H100."]}